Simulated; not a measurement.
{"series": "V through openings in monolayer 1T-PtSe₂", "what_changes": "the opening", "about": "These values are gathered from the members' own records, and the series may have further members that aren't given here. A pair of members is compared in the methods that have both. The methods disagree on it if two put it in opposite orders, each by more than any stated margin, and it's otherwise too close to tell if one is within that margin. Signs are counted likewise. A percentage is null where the mean size is within the margin. Agreement between methods doesn't show that they're right.", "quantities": [{"quantity": "the barrier for one neutral atom to pass through, from where it lands on the upper face (0 where it falls into the opening; a low one can hide a deep trap, as it leaves out the energy to get away), in eV", "methods_and_checks": ["Plane-wave PAW DFT in our DFT code, on a neutral, free-standing sheet. r²SCAN+rVV10 (in TaS₂ and NbS₂, rev-vdW-DF2) relaxed the minima and paths, which the learned potential PET-MAD-S 1.6 proposed, and the other functionals are single points at its structures. The barriers are unchecked, as we found no measured one for a metal's passage through a known opening. Against related measurements, mostly on supported sheets or bulk crystals, r²SCAN+rVV10 missed two of our marks. Taking a top under the free atom's energy plus 0.3 eV as passable, it gave 4 of 5 reported outcomes (3 of them inferred with DFT's help), but not the only one that was blocked, Au at bilayer silica. For K on graphene it gave a binding 46% (0.46 eV) stronger, and a height just over 7% lower, than those on graphite, against marks of 25% and 7%. It met our marks on 6 bond lengths in graphene's holes (1.2% off on average; 4 are EXAFS fits of N-doped carbon powders) and on adatoms' sites and magnetism (5 of 6 right, but not Co's site). The search can miss a lower path or minimum. A second one, with other random starts and twice the effort, moved 5 of 58 random cases' barriers by over 0.1 eV: one down by 0.4 eV (53%), and four up by 8 to 14%. Another learned potential led DFT to a barrier over 0.1 eV lower in 2 of 27 (by 4 to 5%), and to such a deeper minimum in 1 of 28 (by 7% of its binding). Cells about twice as large moved 10 barriers by 0.05 eV on average (1.5% of their mean, but 45% of the smallest), and their binding energies by up to 7%, though the cases that depend most on the k-mesh weren't among them. In 4 cases VASP, on the same structures, differed by up to 0.02 eV in the barrier (at most 8%) and up to 0.13 eV in the binding energy (29% of that one)."], "members": [{"member": "no defect", "note": "A trap lies on the path, out of which the atom has to climb about 1.6 eV in r²SCAN+rVV10, more than the barrier from above.", "r²SCAN+rVV10": 0.27, "HSE06+rVV10": 0.22, "rev-vdW-DF2": 0.28, "RPBE": 0.28}, {"member": "one Pt vacancy", "note": "From above the atom relaxes as far as it does from below, so no barrier was found on the way in. What holds it back is the depth of its minimum. Another drop stopped further out, at a height of 2.7 Å and 5.6 eV higher in r²SCAN+rVV10, and the hop in from there wasn't climbed. From below, another drop stopped further out, at a height of -1.3 Å and 4.1 eV higher in r²SCAN+rVV10, and the hop in from there wasn't climbed. In r²SCAN+rVV10 the opening holds the atom 6.2 eV more tightly than the perfect sheet does, so getting away costs more than passing. The finer k-mesh moved r²SCAN+rVV10's binding energy from 8.73 to 9.10 eV, so it probably depends on the cell's size too.", "r²SCAN+rVV10": 0.0}, {"member": "one Se vacancy in the upper face", "r²SCAN+rVV10": 2.54, "HSE06+rVV10": 2.34, "rev-vdW-DF2": 2.43, "RPBE": 2.27}, {"member": "two Se vacancies, one in each face and as close as they can be", "note": "A trap lies on the path, out of which the atom has to climb about 1.8 eV in r²SCAN+rVV10, more than the barrier from above. In r²SCAN+rVV10 the opening holds the atom 2.3 eV more tightly than the perfect sheet does, so getting away costs more than passing. The finer k-mesh moved r²SCAN+rVV10's barrier from 0.84 to 0.58 eV, so it probably depends on the cell's size too.", "r²SCAN+rVV10": 0.58, "HSE06+rVV10": 0.53, "rev-vdW-DF2": 0.49, "RPBE": 0.41}], "agreement": {"margin": 0.1, "all methods": {"on_each_member's_sign": {"agree": 3, "disagree": 0}, "on_each_pair's_order": {"agree": 3, "disagree": 0}}, "HSE06+rVV10 against r²SCAN+rVV10": {"on_each_member's_sign": {"agree": 3, "disagree": 0}, "on_each_pair's_order": {"agree": 3, "disagree": 0}, "mean_difference": -0.1, "mean_absolute_difference_as_percent_of_the_mean_size": 8.8, "mean_absolute_difference_in_changes_between_members_as_percent_of_their_mean_size": 6.6}, "rev-vdW-DF2 against r²SCAN+rVV10": {"on_each_member's_sign": {"agree": 3, "disagree": 0}, "on_each_pair's_order": {"agree": 3, "disagree": 0}, "mean_difference": -0.0633, "mean_absolute_difference_as_percent_of_the_mean_size": 6.2, "mean_absolute_difference_in_changes_between_members_as_percent_of_their_mean_size": 5.3}, "RPBE against r²SCAN+rVV10": {"on_each_member's_sign": {"agree": 3, "disagree": 0}, "on_each_pair's_order": {"agree": 3, "disagree": 0}, "mean_difference": -0.143, "mean_absolute_difference_as_percent_of_the_mean_size": 13.3, "mean_absolute_difference_in_changes_between_members_as_percent_of_their_mean_size": 12.3}}}, {"quantity": "the atom's binding energy in the deepest minimum that was found at the opening with the sheet's atoms in their places, from the free atom (positive where it binds), in eV", "methods_and_checks": ["Plane-wave PAW DFT in our DFT code, on a neutral, free-standing sheet. r²SCAN+rVV10 (in TaS₂ and NbS₂, rev-vdW-DF2) relaxed the minima and paths, which the learned potential PET-MAD-S 1.6 proposed, and the other functionals are single points at its structures. The barriers are unchecked, as we found no measured one for a metal's passage through a known opening. Against related measurements, mostly on supported sheets or bulk crystals, r²SCAN+rVV10 missed two of our marks. Taking a top under the free atom's energy plus 0.3 eV as passable, it gave 4 of 5 reported outcomes (3 of them inferred with DFT's help), but not the only one that was blocked, Au at bilayer silica. For K on graphene it gave a binding 46% (0.46 eV) stronger, and a height just over 7% lower, than those on graphite, against marks of 25% and 7%. It met our marks on 6 bond lengths in graphene's holes (1.2% off on average; 4 are EXAFS fits of N-doped carbon powders) and on adatoms' sites and magnetism (5 of 6 right, but not Co's site). The search can miss a lower path or minimum. A second one, with other random starts and twice the effort, moved 5 of 58 random cases' barriers by over 0.1 eV: one down by 0.4 eV (53%), and four up by 8 to 14%. Another learned potential led DFT to a barrier over 0.1 eV lower in 2 of 27 (by 4 to 5%), and to such a deeper minimum in 1 of 28 (by 7% of its binding). Cells about twice as large moved 10 barriers by 0.05 eV on average (1.5% of their mean, but 45% of the smallest), and their binding energies by up to 7%, though the cases that depend most on the k-mesh weren't among them. In 4 cases VASP, on the same structures, differed by up to 0.02 eV in the barrier (at most 8%) and up to 0.13 eV in the binding energy (29% of that one)."], "members": [{"member": "no defect", "note": "In its deepest minimum the guest has taken the site of one Pt, which it has pushed 1.7 Å away. That minimum still counts, as that atom keeps at least half of its bonds.", "r²SCAN+rVV10": 4.31, "HSE06+rVV10": 3.79, "rev-vdW-DF2": 4.52, "RPBE": 3.97}, {"member": "one Pt vacancy", "note": "The finer k-mesh moved r²SCAN+rVV10's binding energy from 8.73 to 9.10 eV, so it probably depends on the cell's size too.", "r²SCAN+rVV10": 9.1, "HSE06+rVV10": 8.7, "rev-vdW-DF2": 8.91, "RPBE": 8.24}, {"member": "one Se vacancy in the upper face", "note": "In r²SCAN+rVV10 a minimum with an atom of the sheet out of its place lies 0.74 eV deeper.", "r²SCAN+rVV10": 5.09, "HSE06+rVV10": 4.68, "rev-vdW-DF2": 5.13, "RPBE": 4.28}, {"member": "two Se vacancies, one in each face and as close as they can be", "note": "In r²SCAN+rVV10 a minimum with an atom of the sheet out of its place lies 1.01 eV deeper. The finer k-mesh moved r²SCAN+rVV10's barrier from 0.84 to 0.58 eV, so it probably depends on the cell's size too.", "r²SCAN+rVV10": 5.27, "HSE06+rVV10": 4.8, "rev-vdW-DF2": 5.32, "RPBE": 4.46}], "agreement": {"margin": 0.1, "all methods": {"on_each_member's_sign": {"agree": 4, "disagree": 0}, "on_each_pair's_order": {"agree": 6, "disagree": 0}}, "HSE06+rVV10 against r²SCAN+rVV10": {"on_each_member's_sign": {"agree": 4, "disagree": 0}, "on_each_pair's_order": {"agree": 6, "disagree": 0}, "mean_difference": -0.45, "mean_absolute_difference_as_percent_of_the_mean_size": 7.6, "mean_absolute_difference_in_changes_between_members_as_percent_of_their_mean_size": 2.9}, "rev-vdW-DF2 against r²SCAN+rVV10": {"on_each_member's_sign": {"agree": 4, "disagree": 0}, "on_each_pair's_order": {"agree": 6, "disagree": 0}, "mean_difference": 0.0275, "mean_absolute_difference_as_percent_of_the_mean_size": 2.1, "mean_absolute_difference_in_changes_between_members_as_percent_of_their_mean_size": 8.3}, "RPBE against r²SCAN+rVV10": {"on_each_member's_sign": {"agree": 4, "disagree": 0}, "on_each_pair's_order": {"agree": 6, "disagree": 0}, "mean_difference": -0.705, "mean_absolute_difference_as_percent_of_the_mean_size": 11.9, "mean_absolute_difference_in_changes_between_members_as_percent_of_their_mean_size": 10.7}}}]}